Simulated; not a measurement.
{"formula": "Mg16Al12F", "space_group": "Cm", "property": "electric field gradients and quadrupole couplings", "method": {"name": "r²SCAN", "program": "dft", "known_error": "In our tests on 74 crystals, 83 quadrupole couplings of various elements lay typically 10% from the measured ones, and within 25% four times in five, though small ones can be far off."}, "notes": ["The gradients are for atoms at rest. Vzz is the tensor's principal value of largest size. A coupling is the size of eQVzz/h, for the isotope's tabulated quadrupole moment Q (Stone, IAEA, INDC(NDS)-0833, 2021). A site's number counts its element's sites in the structure's order."], "caution": "Some of these results are doubtful; see the notes after them.", "structure": {"cell": {"a": 10.494, "b": 14.793, "c": 9.011, "beta": 124.99}, "sites": [["Mg", "2a", 0, 0, 0], ["Mg", "2a", 0.0193, 0, 0.3639], ["Mg", "2a", 0.3124, 0, 0.0557], ["Mg", "2a", 0.5326, 0, 0.6497], ["Mg", "4b", 0.0165, 0.2968, 0.6606], ["Mg", "4b", 0.0395, 0.3631, 0.3499], ["Mg", "4b", 0.2047, 0.2003, 0.0307], ["Mg", "4b", 0.3249, 0.3301, 0.3459], ["Mg", "4b", 0.3505, 0.3375, 0.7557], ["Mg", "4b", 0.4427, 0.1466, 0.9334], ["Al", "2a", 0.6433, 0, 0.1688], ["Al", "2a", 0.8241, 0, 0.5319], ["Al", "4b", 0, 0.1905, 0.159], ["Al", "4b", 0.0924, 0.0932, 0.7123], ["Al", "4b", 0.181, 0.1873, 0.5302], ["Al", "4b", 0.238, 0.4065, 0.9859], ["Al", "4b", 0.266, 0.0923, 0.3377], ["F", "2a", 0.6322, 0, 0.5144]], "relaxed_in": "r²SCAN", "starting_structure": "a calculated one from the Materials Project"}, "values": {"sites": {"Mg1": {"Vzz_1e21_V_per_m2": -0.24, "asymmetry": 0.35, "isotope": "25Mg", "quadrupole_coupling_size_MHz": 1.16, "highest_NQR_line_MHz": 0.342}, "Mg2": {"Vzz_1e21_V_per_m2": 0.52, "asymmetry": 0.85, "isotope": "25Mg", "quadrupole_coupling_size_MHz": 2.49, "highest_NQR_line_MHz": 0.674}, "Mg3": {"Vzz_1e21_V_per_m2": 0.36, "asymmetry": 0.76, "isotope": "25Mg", "quadrupole_coupling_size_MHz": 1.74, "highest_NQR_line_MHz": 0.478}, "Mg4": {"Vzz_1e21_V_per_m2": 0.93, "asymmetry": 0.73, "isotope": "25Mg", "quadrupole_coupling_size_MHz": 4.5, "highest_NQR_line_MHz": 1.24}, "Mg5": {"Vzz_1e21_V_per_m2": 0.45, "asymmetry": 0.67, "isotope": "25Mg", "quadrupole_coupling_size_MHz": 2.14, "highest_NQR_line_MHz": 0.599}, "Mg6": {"Vzz_1e21_V_per_m2": 1.03, "asymmetry": 0.57, "isotope": "25Mg", "quadrupole_coupling_size_MHz": 4.95, "highest_NQR_line_MHz": 1.41}, "Mg7": {"Vzz_1e21_V_per_m2": -0.46, "asymmetry": 0.67, "isotope": "25Mg", "quadrupole_coupling_size_MHz": 2.22, "highest_NQR_line_MHz": 0.619}, "Mg8": {"Vzz_1e21_V_per_m2": 0.29, "asymmetry": 0.85, "isotope": "25Mg", "quadrupole_coupling_size_MHz": 1.37, "highest_NQR_line_MHz": 0.373}, "Mg9": {"Vzz_1e21_V_per_m2": -0.6, "asymmetry": 0.36, "isotope": "25Mg", "quadrupole_coupling_size_MHz": 2.87, "highest_NQR_line_MHz": 0.839}, "Mg10": {"Vzz_1e21_V_per_m2": 0.51, "asymmetry": 0.28, "isotope": "25Mg", "quadrupole_coupling_size_MHz": 2.45, "highest_NQR_line_MHz": 0.725}, "Al1": {"Vzz_1e21_V_per_m2": -0.66, "asymmetry": 0.06, "Vzz_axis": "towards a neighbouring Al", "isotope": "27Al", "quadrupole_coupling_size_MHz": 2.35, "highest_NQR_line_MHz": 0.706}, "Al2": {"Vzz_1e21_V_per_m2": 2.01, "asymmetry": 0.21, "Vzz_axis": "at 16° to its shortest bond (to F)", "isotope": "27Al", "quadrupole_coupling_size_MHz": 7.11, "highest_NQR_line_MHz": 2.12}, "Al3": {"Vzz_1e21_V_per_m2": -0.15, "asymmetry": 0.42, "Vzz_axis": "at 42° to its shortest bond (to Al)", "isotope": "27Al", "quadrupole_coupling_size_MHz": 0.539, "highest_NQR_line_MHz": 0.157}, "Al4": {"Vzz_1e21_V_per_m2": 0.65, "asymmetry": 0.87, "Vzz_axis": "at 62° to its shortest bond (to Al)", "isotope": "27Al", "quadrupole_coupling_size_MHz": 2.31, "highest_NQR_line_MHz": 0.625}, "Al5": {"Vzz_1e21_V_per_m2": 0.48, "asymmetry": 0.36, "Vzz_axis": "at 78° to its shortest bond (to Al)", "isotope": "27Al", "quadrupole_coupling_size_MHz": 1.71, "highest_NQR_line_MHz": 0.499}, "Al6": {"Vzz_1e21_V_per_m2": -0.66, "asymmetry": 0.47, "Vzz_axis": "at 20° to its shortest bond (to Al)", "isotope": "27Al", "quadrupole_coupling_size_MHz": 2.35, "highest_NQR_line_MHz": 0.677}, "Al7": {"Vzz_1e21_V_per_m2": -0.84, "asymmetry": 0.67, "Vzz_axis": "at 23° to its shortest bond (to Al)", "isotope": "27Al", "quadrupole_coupling_size_MHz": 2.98, "highest_NQR_line_MHz": 0.833}, "F": {"Vzz_1e21_V_per_m2": 4.89, "asymmetry": 0.53}}}, "ground_state": {"method": "r²SCAN", "program": "dft", "energy_above_hull_meV_per_atom": 86, "magnetic_order": "none"}, "notes_on_the_results": {"notes": ["At Al3, a coarser mesh of k-points changes the gradient by 16%.", "At Al4, a coarser mesh of k-points changes the gradient by 10%.", "At Al5, a coarser mesh of k-points changes the gradient by 9%.", "At Al7, a coarser mesh of k-points changes the gradient by 13%.", "By Löwdin's projections, Al1's p orbital along the axis of Vzz holds 0.92 electrons, and the two across it 1.09 each on average; Al2's p orbital along the axis of Vzz holds 0.71 electrons, and the two across it 0.95 each on average; Al7's p orbital along the axis of Vzz holds 1.05 electrons, and the two across it 1.01 each on average. These counts move charge from anions to cations, so they compare only between sites with like neighbours, and to about 0.03 electron. In our tests such counts followed large changes of a gradient, but not always those of about 10%.", "At Mg1, Mg2, Mg3, Mg4, Mg5, Mg6, Mg7, Mg8, Mg9, Mg10 and F, a coarser mesh of k-points may change the gradient by up to a quarter, or by 0.04 × 10²¹ V/m² where it is small.", "Where the asymmetry is near 1, Vzz's sign and axis say little."]}, "run_times": {"this_property": ["r²SCAN single point with electric field gradients, 2 runs (29 atoms): 27 s (96 k-points) and 50 s (192 k-points) on 16 vCPUs (Intel Xeon).", "r²SCAN single point (29 atoms, 180 k-points): 56 s on 16 vCPUs (Intel Xeon).", "Together these used 35 vCPU-minutes."]}}